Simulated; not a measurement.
{"material": "amorphous SiO₂/largely crystalline HfO₂ with an oxide layer of 75% Al and 25% B", "family": "dipole layers between amorphous silica and largely crystalline hafnia", "design": {"dopant": "Al", "codopant": "B", "share": 25}, "added_cations_1e14_per_cm2": {"Al": 5.44, "B": 1.81}, "method": "Learned potentials made this structure. NEP89 quenched the two films, and PET-MAD relaxed them, and then, with every mass set to 25 u, melted the middle of the stack at 5000 K, held it at 3200 K for 4.5 ps, cooled it to 1400 K in 9 ps and then to 100 K, and relaxed it. r²SCAN at 500 eV (PAW, Γ point, dipole correction) then relaxed it for up to 12 steps, towards 0.12 eV/Å. Atoms tagged 0 stayed where the potentials put them, and those tagged 2 moved as one body. The undoped stacks' and crystalline oxides' values were calculated beforehand in the DFT code, with the same PAW files. A threshold shift is the vacuum step of a blank, which is the same stack with a layer of HfO₂, less this stack's.", "check_against_measurements": "This method missed its check: for six elements, differences between mean shifts were 0.32 V off, where 0.25 was allowed and predicting no change gives 0.44. That supports a large change's direction, and not its size. The other quantities are unchecked. Measured with Al alone, in other stacks: +40 mV for each 10¹⁴/cm² (Suarez-Segovia et al., IEEE Electron Device Letters), and +0.12 V for 0.56 nm of its oxide (Zheng et al., IEEE Transactions on Electron Devices, 2022). No measured shift was compared for B.", "limits": "There is no silicon channel, gate metal or fixed charge, and the layer was put at the interface by hand. The potentials have no explicit long-range electrostatics. PET-MAD's energies favour large dipoles more than r²SCAN's do, so it probably exaggerates differences between layers. The slab's free faces can set its gap. The melt's height is fixed by an assumed volume for each oxide, which the added thickness mostly repeats.", "note": "This is one small glass. Its step scatters from glass to glass by 0.6 to 1.2 V, depending on the layer, so only the mean of many is a prediction. A state's shares are as the DFT code divides it among the atoms, and another division would give other shares.", "zero_of_the_shifts": "The blank only adds HfO₂ to HfO₂, which should shift nothing, yet its vacuum step lies 0.26 ± 0.05 V from that of the stack with no layer, for an unknown cause. So the zero of these shifts is unsure by about that much, and those from the blank were mostly more negative than the measured ones.", "threshold_shift_of_all_cells_V": {"mean": 0.13, "standard_error": 0.077, "cells": 128, "mean_from_the_stack_with_no_layer": 0.394}, "r2SCAN": {"vacuum_step_hafnia_less_silica_eV": -2.802, "slab_gap_eV": 3.407, "highest_filled_state_shares": {"Si": 0.04, "O": 0.96, "Hf": 0.0, "Al": 0.0, "B": 0.0}, "lowest_empty_state_shares": {"Si": 0.0, "O": 0.39, "Hf": 0.6, "Al": 0.0, "B": 0.0}, "threshold_shift_V": 0.78, "largest_force_left_eV_per_angstrom": 0.076, "dopants": {"Al": {"effective_coordination_number": 4.1, "oxygen_bond_angstrom": 1.782, "share_of_its_oxygens_on_Si": 0.33, "share_of_its_oxygens_on_Hf": 0.48}, "B": {"effective_coordination_number": 2.43, "oxygen_bond_angstrom": 1.313, "share_of_its_oxygens_on_Si": 0.2, "share_of_its_oxygens_on_Hf": 0.2}}, "Si_O_Si_bridges": 42, "oxygens_on_one_Si": 12, "O_O_bonds": 0}, "structure_from_the_learned_potentials": {"cell_angstrom": [10.5, 10.5, 29.0], "elements": "Si O Si O Si O Si Si O O O Si O Si O O O Si O O O O Si O Si O O O O Si O O O O O O Si Si Si Si Si O O O O O Si O O O O O O O O O Si O O O Si Si O O O Si O Si O O Si Si O O Hf Hf O O Hf O Hf O O O O Hf Hf O Hf O Hf O O Hf O O O O O Hf O Hf O O O O Hf O O O O Hf O O Hf O O Hf Hf O O Hf O Hf Hf O Hf O O O Hf O O O Hf O O O O O O Hf Hf O O Al Al Al O B B O O O Al Al O O O O O O O Al", "tags": "01010000111111011111110110011001001011101000011110000010000101001101001012122112212112211222111221112121111122121111221112221212122122122212122211111111111111111111", "positions_angstrom": [[3.743, 9.258, 7.51], [5.392, 0.421, 10.528], [0.996, 9.025, 6.668], [9.406, 0.305, 14.448], [5.669, 6.847, 7.676], [3.729, 0.395, 7.723], [1.188, 6.043, 6.349], [9.689, 3.949, 6.117], [7.354, 9.421, 15.316], [1.745, 8.209, 13.15], [8.139, 6.062, 13.663], [0.559, 1.087, 9.463], [1.293, 7.722, 10.508], [1.477, 4.524, 11.384], [6.398, 7.084, 9.101], [9.719, 3.48, 14.537], [4.978, 1.09, 13.209], [8.783, 7.146, 12.685], [1.126, 10.243, 10.232], [7.245, 5.051, 10.651], [7.335, 3.6, 13.014], [2.185, 5.884, 11.909], [3.985, 4.706, 6.47], [0.599, 2.051, 10.792], [4.216, 1.062, 14.63], [5.349, 4.508, 5.544], [6.988, 3.467, 7.378], [6.19, 2.782, 10.884], [1.988, 1.754, 8.912], [10.188, 5.199, 8.783], [9.614, 4.097, 7.744], [2.685, 3.734, 10.62], [8.946, 6.193, 9.067], [3.477, 3.138, 6.708], [1.228, 3.716, 12.779], [4.702, 2.614, 8.79], [4.412, 0.327, 11.849], [6.271, 10.015, 16.283], [5.904, 1.743, 9.72], [4.295, 1.884, 7.406], [6.568, 4.076, 11.726], [2.595, 9.152, 6.36], [4.532, 5.652, 7.72], [8.241, 4.316, 5.412], [0.747, 9.041, 8.279], [0.294, 4.744, 10.24], [1.251, 7.211, 12.039], [7.972, 7.419, 11.274], [10.271, 6.634, 12.312], [8.18, 1.117, 6.374], [0.695, 7.567, 6.001], [9.844, 1.242, 8.383], [0.072, 10.287, 6.18], [0.232, 5.026, 5.531], [3.143, 1.248, 11.41], [2.716, 5.594, 5.945], [6.854, 4.629, 6.226], [5.634, 1.477, 6.593], [7.288, 1.22, 8.784], [4.064, 9.351, 12.312], [9.772, 1.103, 6.732], [8.951, 9.331, 14.833], [5.046, 8.304, 7.173], [3.22, 8.6, 8.903], [3.795, 6.13, 17.679], [7.64, 6.476, 9.997], [6.85, 6.189, 6.736], [1.71, 8.89, 9.543], [0.929, 5.877, 7.96], [10.278, 2.436, 5.933], [2.264, 2.201, 10.487], [7.044, 1.832, 7.288], [4.159, 3.152, 18.012], [3.032, 3.155, 21.575], [5.317, 1.467, 18.298], [1.783, 6.647, 23.162], [5.886, 4.902, 23.586], [9.32, 6.567, 17.992], [2.678, 10.045, 19.394], [0.636, 4.898, 23.588], [1.783, 3.149, 23.162], [4.119, 1.414, 19.954], [8.281, 3.149, 21.576], [6.832, 1.461, 19.704], [9.39, 4.921, 19.986], [9.695, 8.397, 22.058], [7.033, 3.15, 23.162], [5.195, 8.817, 16.741], [2.738, 3.15, 19.462], [0.638, 8.398, 23.582], [4.445, 8.401, 22.057], [5.56, 10.151, 21.772], [4.169, 4.921, 19.925], [1.417, 3.322, 14.688], [5.171, 4.915, 12.222], [0.638, 1.4, 23.585], [8.28, 6.652, 21.575], [9.354, 8.425, 19.809], [0.455, 1.844, 16.026], [5.37, 4.875, 18.294], [3.079, 4.903, 23.534], [7.967, 6.716, 19.457], [0.309, 6.646, 21.772], [1.6, 4.996, 19.803], [1.619, 1.279, 19.362], [2.989, 7.825, 15.56], [8.147, 10.235, 19.433], [6.888, 8.574, 19.48], [0.311, 3.15, 21.772], [3.029, 10.149, 21.574], [9.663, 10.314, 18.052], [9.696, 4.898, 22.059], [1.572, 8.336, 19.703], [9.368, 3.319, 18.012], [0.123, 1.672, 18.011], [1.795, 9.445, 17.488], [8.33, 1.403, 23.533], [1.782, 10.148, 23.159], [0.02, 8.398, 17.863], [1.377, 3.367, 17.98], [3.166, 2.25, 14.847], [9.696, 1.4, 22.058], [5.887, 1.4, 23.587], [7.031, 6.65, 23.161], [8.016, 3.144, 19.531], [3.08, 8.4, 23.532], [2.697, 6.673, 19.448], [3.08, 1.401, 23.527], [4.18, 8.302, 19.587], [8.327, 4.901, 23.53], [4.445, 4.901, 22.058], [6.877, 4.84, 19.687], [8.331, 8.4, 23.534], [8.28, 10.151, 21.576], [0.12, 4.963, 18.388], [5.559, 3.15, 21.773], [3.03, 6.65, 21.575], [5.888, 8.402, 23.585], [7.339, 4.319, 15.794], [0.307, 10.149, 21.772], [6.36, 6.636, 18.072], [4.448, 1.4, 22.056], [7.034, 10.15, 23.163], [5.559, 6.652, 21.771], [9.788, 8.585, 16.021], [5.538, 8.159, 18.401], [2.568, 6.344, 16.358], [3.296, 9.351, 16.476], [5.402, 0.882, 15.837], [7.371, 3.167, 16.468], [4.718, 5.962, 12.794], [7.965, 2.009, 16.133], [6.808, 0.012, 17.736], [3.899, 0.056, 17.835], [3.341, 8.51, 13.736], [8.227, 4.444, 14.241], [6.636, 3.159, 17.719], [9.398, 1.506, 19.907], [4.363, 6.96, 13.444], [1.332, 6.616, 17.687], [8.907, 8.546, 13.441], [3.47, 10.092, 14.844], [1.966, 4.967, 15.516], [9.386, 1.844, 15.146]]}, "structure_after_r2SCAN": {"cell_angstrom": [10.5, 10.5, 29.0], "elements": "Si O Si O Si O Si Si O O O Si O Si O O O Si O O O O Si O Si O O O O Si O O O O O O Si Si Si Si Si O O O O O Si O O O O O O O O O Si O O O Si Si O O O Si O Si O O Si Si O O Hf Hf O O Hf O Hf O O O O Hf Hf O Hf O Hf O O Hf O O O O O Hf O Hf O O O O Hf O O O O Hf O O Hf O O Hf Hf O O Hf O Hf Hf O Hf O O O Hf O O O Hf O O O O O O Hf Hf O O Al Al Al O B B O O O Al Al O O O O O O O Al", "tags": "01010000111111011111110110011001001011101000011110000010000101001101001012122112212112211222111221112121111122121111221112221212122122122212122211111111111111111111", "positions_angstrom": [[3.743, 9.258, 7.51], [5.496, 0.572, 10.59], [0.996, 9.025, 6.668], [9.198, 0.871, 14.161], [5.669, 6.847, 7.676], [3.729, 0.395, 7.723], [1.188, 6.043, 6.349], [9.689, 3.949, 6.117], [7.207, 9.985, 15.12], [1.724, 8.471, 13.044], [7.894, 6.543, 13.526], [0.6, 1.167, 9.418], [1.237, 7.795, 10.492], [1.44, 4.656, 11.375], [6.398, 7.084, 9.101], [9.603, 4.073, 14.461], [4.89, 1.533, 13.111], [8.684, 7.553, 12.575], [1.227, 10.342, 10.16], [7.301, 5.278, 10.796], [7.23, 3.867, 13.072], [2.063, 6.019, 11.994], [3.985, 4.706, 6.47], [0.634, 2.153, 10.722], [4.075, 1.574, 14.495], [5.349, 4.508, 5.544], [6.988, 3.467, 7.378], [6.235, 2.996, 10.805], [1.97, 1.913, 8.802], [10.188, 5.199, 8.783], [9.614, 4.097, 7.744], [2.662, 3.922, 10.581], [8.946, 6.193, 9.067], [3.477, 3.138, 6.708], [1.147, 3.806, 12.725], [4.702, 2.614, 8.79], [4.433, 0.593, 11.821], [6.139, 10.584, 16.1], [5.96, 1.853, 9.716], [4.295, 1.884, 7.406], [6.507, 4.267, 11.727], [2.595, 9.152, 6.36], [4.532, 5.652, 7.72], [8.241, 4.316, 5.412], [0.747, 9.041, 8.279], [0.243, 4.83, 10.272], [1.176, 7.385, 12.046], [8.029, 7.732, 11.09], [10.173, 6.937, 12.411], [8.18, 1.117, 6.374], [0.695, 7.567, 6.001], [9.844, 1.242, 8.383], [0.072, 10.287, 6.18], [0.232, 5.026, 5.531], [3.174, 1.425, 11.245], [2.716, 5.594, 5.945], [6.854, 4.629, 6.226], [5.634, 1.477, 6.593], [7.288, 1.22, 8.784], [4.142, 9.633, 12.36], [9.772, 1.103, 6.732], [8.786, 9.893, 14.581], [5.046, 8.304, 7.173], [3.22, 8.6, 8.903], [3.607, 6.697, 17.498], [7.681, 6.607, 9.975], [6.85, 6.189, 6.736], [1.722, 8.937, 9.526], [0.929, 5.877, 7.96], [10.278, 2.436, 5.933], [2.271, 2.386, 10.36], [7.044, 1.832, 7.288], [3.99, 3.753, 17.808], [2.822, 3.796, 21.362], [5.141, 2.054, 18.098], [1.573, 7.288, 22.948], [5.676, 5.542, 23.372], [9.138, 7.2, 17.78], [2.477, 10.648, 19.187], [0.426, 5.539, 23.374], [1.573, 3.79, 22.948], [3.923, 2.054, 19.746], [8.071, 3.79, 21.362], [6.636, 2.063, 19.525], [9.196, 5.563, 19.767], [9.485, 9.038, 21.844], [6.823, 3.791, 22.949], [5.062, 9.4, 16.565], [2.556, 3.766, 19.231], [0.428, 9.039, 23.368], [4.235, 9.042, 21.844], [5.35, 10.792, 21.558], [3.985, 5.54, 19.718], [1.298, 3.79, 14.651], [5.086, 5.123, 12.173], [0.428, 2.041, 23.371], [8.07, 7.293, 21.362], [9.163, 9.041, 19.614], [0.264, 2.31, 15.848], [5.203, 5.476, 18.083], [2.869, 5.544, 23.32], [7.786, 7.328, 19.25], [0.099, 7.287, 21.558], [1.401, 5.607, 19.578], [1.433, 1.893, 19.138], [2.921, 8.354, 15.427], [7.962, 10.837, 19.233], [6.7, 9.186, 19.327], [0.101, 3.791, 21.558], [2.819, 10.79, 21.36], [9.495, 10.912, 17.869], [9.486, 5.538, 21.845], [1.376, 8.944, 19.511], [9.186, 3.94, 17.815], [-0.08, 2.276, 17.819], [1.644, 10.005, 17.285], [8.12, 2.044, 23.32], [1.572, 10.789, 22.945], [-0.164, 9.01, 17.631], [1.196, 3.974, 17.737], [3.084, 2.793, 14.779], [9.486, 2.041, 21.844], [5.677, 2.041, 23.374], [6.821, 7.291, 22.947], [7.821, 3.751, 19.321], [2.87, 9.041, 23.319], [2.504, 7.283, 19.24], [2.87, 2.042, 23.313], [3.992, 8.91, 19.395], [8.117, 5.542, 23.317], [4.235, 5.542, 21.845], [6.685, 5.444, 19.482], [8.121, 9.041, 23.32], [8.07, 10.792, 21.363], [-0.068, 5.582, 18.161], [5.349, 3.791, 21.56], [2.82, 7.291, 21.362], [5.678, 9.043, 23.371], [7.178, 4.899, 15.679], [0.097, 10.79, 21.558], [6.167, 7.257, 17.906], [4.238, 2.041, 21.842], [6.824, 10.791, 22.949], [5.349, 7.293, 21.557], [9.652, 9.206, 15.79], [5.368, 8.786, 18.235], [2.402, 6.887, 16.174], [3.153, 9.918, 16.303], [5.266, 1.451, 15.703], [7.223, 3.725, 16.312], [4.651, 6.179, 12.751], [7.834, 2.575, 15.966], [6.667, 0.586, 17.558], [3.739, 0.62, 17.667], [3.289, 8.822, 13.659], [8.08, 4.955, 14.137], [6.469, 3.713, 17.546], [9.203, 2.132, 19.698], [4.285, 7.18, 13.399], [1.154, 7.223, 17.469], [8.758, 9.008, 13.249], [3.303, 10.636, 14.696], [1.801, 5.526, 15.332], [9.211, 2.393, 14.906]]}, "run_times": ["melt and quench of 2 cells with the learned potential PET-MAD, 64 runs (164 atoms): 2,180 to 7,327 s each on 4 vCPUs (AMD EPYC, Intel Xeon).", "r²SCAN relaxation, 128 runs (164 atoms): 112 to 1,046 s each on 16 vCPUs (AMD EPYC, Intel Xeon).", "HSE06 single point, 4 runs (164 atoms): 366 to 703 s each on 16 vCPUs (AMD EPYC)."]}